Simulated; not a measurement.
{"formula": "CaSO4", "space_group": "P2_1/c", "property": "dielectric response", "method": {"name": "r²SCAN perturbation theory, at 0 K", "program": "dft", "known_error": "In our tests against measurements, in r²SCAN, electronic permittivities of main-group and closed-shell compounds were typically 4% too high (65 crystals), and static ones under 20 were 4% off (85, mostly measured at room temperature)."}, "notes": ["The indices and the reflectance, at normal incidence, hold well below the gap and above the vibrations, and the polarisability is by Clausius and Mossotti's relation. A single permittivity is a mean over directions, and the single index and the reflectance follow from the mean electronic permittivity. The principal indices are listed lowest first, and the birefringence is their spread.", "Tensors have x along a and y in the plane of a and b, and a Born tensor is that of the atom at its site's listed position, with a row for each direction of the field. An element's sites are numbered in the structure's order.", "The listed frequencies are harmonic, at Γ and transverse, with each degenerate set given once. Stability away from Γ wasn't calculated.", "The remaining notes are on the crystal's structure and ground state.", "A real form can lie above another if it is made at high pressure or temperature. DFT can also misrank two forms, as r²SCAN puts rutile above anatase, and hcp Co above bcc.", "The gap in r²SCAN is typically 20 to 30% too narrow, by our tests."], "structure": {"cell": {"a": 6.357, "b": 6.893, "c": 8.092, "beta": 126.53}, "sites": [["Ca", "4e", 0.1847, 0.1555, 0.2809], ["S", "4e", 0.3104, 0.662, 0.1965], ["O", "4e", 0.1306, 0.6678, 0.6205], ["O", "4e", 0.1944, 0.5096, 0.2481], ["O", "4e", 0.3329, 0.6011, 0.0324], ["O", "4e", 0.4214, 0.2096, 0.1253]], "relaxed_in": "r²SCAN", "starting_structure": "a calculated one from the Materials Project"}, "values": {"static_permittivity": 8.86, "electronic_permittivity": 2.72, "ionic_permittivity": 6.14, "refractive_index": 1.65, "principal_refractive_indices": [1.634, 1.635, 1.677], "birefringence": 0.042, "reflectance_below_the_gap": 0.06, "electronic_polarisability_Å3_per_formula_unit": 6.19, "static_permittivity_tensor": [[10.1, 0, 0.01], [0, 8.13, 0], [0.01, 0, 8.36]], "electronic_permittivity_tensor": [[2.81, 0, 0], [0, 2.67, 0], [0, 0, 2.67]], "born_charges_e": [{"site": "Ca", "mean": 2.59, "tensor": [[2.7, 0.2, 0], [0, 2.55, -0.08], [-0.02, -0.14, 2.54]]}, {"site": "S", "mean": 3.55, "tensor": [[3.84, -0.09, -0.03], [-0.01, 3.46, 0.07], [0.01, 0.02, 3.37]]}, {"site": "O1", "mean": -1.57, "tensor": [[-1.47, -0.53, -0.2], [-0.54, -1.92, -0.25], [-0.18, -0.21, -1.33]]}, {"site": "O2", "mean": -1.54, "tensor": [[-1.77, -0.5, 0.16], [-0.57, -1.86, 0.18], [0.15, 0.23, -0.98]]}, {"site": "O3", "mean": -1.54, "tensor": [[-1.71, 0.28, 0.49], [0.25, -1.18, -0.41], [0.52, -0.31, -1.71]]}, {"site": "O4", "mean": -1.5, "tensor": [[-1.59, 0.12, -0.42], [0.16, -1.04, 0.35], [-0.47, 0.33, -1.88]]}], "infrared_active_frequencies_cm-1": [110, 113, 140, 155, 156, 177, 180, 197, 199, 208, 215, 225, 227, 246, 260, 417, 438, 496, 499, 579, 600, 607, 610, 650, 662, 997, 997, 1077, 1081, 1123, 1133, 1169, 1174], "permittivity_that_each_adds": [0.57, 0.19, 0.12, 0.19, 0.03, 1.3, 0.01, 1.02, 0.44, 0.01, 0.61, 0.65, 0.11, 0.1, 0.11, 0.0, 0.0, 0.0, 0.0, 0.05, 0.05, 0.0, 0.01, 0.07, 0.0, 0.01, 0.01, 0.16, 0.04, 0.15, 0.0, 0.11, 0.01], "other_optical_frequencies_cm-1": [88, 105, 129, 135, 142, 143, 146, 160, 174, 176, 182, 190, 208, 215, 225, 231, 248, 249, 427, 445, 480, 505, 585, 602, 611, 628, 657, 657, 1001, 1006, 1082, 1114, 1130, 1142, 1159, 1181], "highest_polar_longitudinal_frequency_cm-1": 1254}, "measured": ["Measured on CaSO4 (anhydrite, Cmcm): electronic permittivity 2.5 (polycrystal, optical frequencies).", "Measured on CaSO4 (anhydrite, Cmcm): electronic permittivity 2.5 (polycrystal, at optical frequencies).", "Measured on CaSO4 (Cmcm): highest zone-centre phonon 1160 cm⁻¹ (Raman).", "Measured on CaSO4 (orthorhombic, Cmcm): refractive index 1.569 (single value listed).", "Measured on CaSO4 (phase not stated): refractive index 1.57 (single crystal, visible region).", "Measured on CaSO4 (monoclinic): refractive index 1.5.", "Measured on CaSO4 (anhydrite, Cmcm): size of the birefringence 0.044 (single crystal, average value for the natural mineral).", "Measured on CaSO4 (anhydrite, Cmcm): size of the birefringence 0.044 (at 589 nm).", "Measured on CaSO4 (anhydrite, Cmcm): static permittivity 6.5 (at 1 MHz).", "Measured on CaSO4 (anhydrite, Cmcm): static permittivity 6.35 (at GHz frequency).", "Measured on CaSO4 (Cmcm): static permittivity 5.6."], "ground_state": {"method": "r²SCAN", "program": "dft", "energy_above_hull_meV_per_atom": 14, "magnetic_order": "none"}, "notes_on_the_results": {"notes": ["Of the 6.14 that the ions add to the mean permittivity, 1.30 comes from the vibration at 177 cm⁻¹ (kinetic energy 50% Ca and 40% O), 1.02 from that at 197 cm⁻¹ (51% Ca and 43% O) and 0.65 from that at 225 cm⁻¹ (62% O and 34% Ca). The lowest vibration that adds 0.1 or more is at 110 cm⁻¹ (59% O, 28% Ca and 12% S), and adds 0.57. The polar vibrations' mean frequency, weighted by what each adds and taken over inverse squares, is 180 cm⁻¹.", "The lowest optical vibration's kinetic energy is 74% O and 21% Ca, and the highest one's 55% O and 44% S.", "The structure's symmetry forbids piezoelectricity.", "The remaining notes are on the crystal's structure and ground state.", "The crystal lies 14 meV per atom above another structure of this formula, a measured one (COD 9017811) in space group Cmcm."]}, "run_times": {"this_property": ["r²SCAN DFPT Γ-point phonons, permittivity and Born charges with their ground state (24 atoms, 36 k-points, further k-points of its own for the field's response): 4.8 min on 4 vCPUs (Intel Xeon Platinum 8488C)."]}}